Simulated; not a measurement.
{"formula": "Ba2YGaS5", "space_group": "Cmc2_1", "property": "Raman spectrum", "method": {"name": "harmonic modes at Γ, from force constants by displacements in r²SCAN+rVV10, and Born charges and Raman tensors by perturbation theory in r²SCAN, with Placzek's formula for a powder's areas at 532 nm and 300 K, off resonance", "program": "The DFT code, with our own scripts for the modes, their symmetries and their areas", "known_error": "In our tests on 40 insulators, half of 110 measured Raman lines were met within 1.4%, and nine in ten within 7%; the line of largest area was the one that is measured strongest in 8 of 10 crystals (whose spectra we took from memory), and no efficiency was set against a measured one."}, "notes": ["Strongest means of largest area. Widths aren't calculated, and a narrow line may stand taller.", "Only a few kinds of bond are examined in naming a mode's motion, so it may also stretch others.", "Polar modes are given at their transverse frequencies, with only the Raman area that is scattered within about 15 cm⁻¹ of those. Their longitudinal and oblique waves scatter at other frequencies, and are left out of the lines, the total and the shares.", "Stability away from Γ wasn't calculated.", "The remaining notes are on the crystal's structure and ground state.", "The gap in r²SCAN+rVV10 is typically 20 to 30% too narrow, by our tests."], "caution": "Some of these results are doubtful; see the notes after them.", "values": {"lines_allowed_by_symmetry": 51, "strongest_line_cm-1": 379, "strongest_line_percent_of_area": 15, "strongest_line_efficiency_1e-9_per_cm_per_sr": 180, "total_efficiency_1e-9_per_cm_per_sr": 1200, "lines": [{"frequency_cm-1": 42, "symmetry": "A1", "area_percent_of_strongest": null, "kinetic_energy_and_motion": "Ba 37%, S 32%, Y 16%"}, {"frequency_cm-1": 53, "symmetry": "A1", "area_percent_of_strongest": 11, "kinetic_energy_and_motion": "Ba 58%, S 19%, Ga 15%"}, {"frequency_cm-1": 53, "symmetry": "B2", "area_percent_of_strongest": 2, "kinetic_energy_and_motion": "Ba 69%"}, {"frequency_cm-1": 64, "symmetry": "A2", "area_percent_of_strongest": 5, "kinetic_energy_and_motion": "Ga 32%, Ba 28%, S 24%"}, {"frequency_cm-1": 68, "symmetry": "A2", "area_percent_of_strongest": 2, "kinetic_energy_and_motion": "Ba 57%, Y 24%, S 16%"}, {"frequency_cm-1": 71, "symmetry": "B2", "area_percent_of_strongest": 10, "kinetic_energy_and_motion": "S 40%, Ga 33%, Ba 21%"}, {"frequency_cm-1": 72, "symmetry": "A2", "area_percent_of_strongest": 3, "kinetic_energy_and_motion": "Ba 88%"}, {"frequency_cm-1": 80, "symmetry": "A1", "area_percent_of_strongest": 46, "kinetic_energy_and_motion": "Ba 51%, Ga 28%"}, {"frequency_cm-1": 81, "symmetry": "B1", "area_percent_of_strongest": 10, "kinetic_energy_and_motion": "Ba 50%, Y 20%, Ga 16%"}, {"frequency_cm-1": 86, "symmetry": "B2", "area_percent_of_strongest": 5, "kinetic_energy_and_motion": "Ba 56%, Ga 18%, S 16%"}, {"frequency_cm-1": 86, "symmetry": "A1", "area_percent_of_strongest": 2, "kinetic_energy_and_motion": "Ba 56%, S 23%"}, {"frequency_cm-1": 87, "symmetry": "B1", "area_percent_of_strongest": "<1", "kinetic_energy_and_motion": "Ba 88%"}, {"frequency_cm-1": 93, "symmetry": "B2", "area_percent_of_strongest": 7, "kinetic_energy_and_motion": "Ba 68%, Ga 15%"}, {"frequency_cm-1": 99, "symmetry": "B1", "area_percent_of_strongest": "<1", "kinetic_energy_and_motion": "Ga 40%, Y 38%, S 20%"}, {"frequency_cm-1": 103, "symmetry": "A2", "area_percent_of_strongest": "<1", "kinetic_energy_and_motion": "Ga 42%, Y 32%"}, {"frequency_cm-1": 106, "symmetry": "B2", "area_percent_of_strongest": 3, "kinetic_energy_and_motion": "Ba 55%, S 22%, Y 21%"}, {"frequency_cm-1": 108, "symmetry": "A1", "area_percent_of_strongest": 8, "kinetic_energy_and_motion": "Ba 59%, S 19%, Ga 18%"}, {"frequency_cm-1": 115, "symmetry": "B2", "area_percent_of_strongest": "<1", "kinetic_energy_and_motion": "Ba 28%, Y 28%, Ga 27%"}, {"frequency_cm-1": 121, "symmetry": "A1", "area_percent_of_strongest": 18, "kinetic_energy_and_motion": "S 38%, Y 30%, Ba 29%"}, {"frequency_cm-1": 140, "symmetry": "A1", "area_percent_of_strongest": 3, "kinetic_energy_and_motion": "Ba 39%, S 24%, Y 22%"}, {"frequency_cm-1": 146, "symmetry": "B2", "area_percent_of_strongest": 3, "kinetic_energy_and_motion": "Ba 35%, S 30%, Y 24%"}, {"frequency_cm-1": 175, "symmetry": "B2", "area_percent_of_strongest": 5, "kinetic_energy_and_motion": "S 85%"}, {"frequency_cm-1": 175, "symmetry": "A1", "area_percent_of_strongest": 5, "kinetic_energy_and_motion": "S 77%"}, {"frequency_cm-1": 182, "symmetry": "B1", "area_percent_of_strongest": 10, "kinetic_energy_and_motion": "S 94%"}, {"frequency_cm-1": 184, "symmetry": "A2", "area_percent_of_strongest": 27, "kinetic_energy_and_motion": "S 92%"}, {"frequency_cm-1": 189, "symmetry": "A2", "area_percent_of_strongest": 1, "kinetic_energy_and_motion": "S 92%"}, {"frequency_cm-1": 190, "symmetry": "B1", "area_percent_of_strongest": "<1", "kinetic_energy_and_motion": "S 87%"}, {"frequency_cm-1": 195, "symmetry": "B1", "area_percent_of_strongest": 2, "kinetic_energy_and_motion": "S 82%"}, {"frequency_cm-1": 195, "symmetry": "A1", "area_percent_of_strongest": 4, "kinetic_energy_and_motion": "S 79%"}, {"frequency_cm-1": 195, "symmetry": "A2", "area_percent_of_strongest": 12, "kinetic_energy_and_motion": "S 82%"}, {"frequency_cm-1": 198, "symmetry": "B2", "area_percent_of_strongest": 14, "kinetic_energy_and_motion": "S 81%"}, {"frequency_cm-1": 217, "symmetry": "A1", "area_percent_of_strongest": 30, "kinetic_energy_and_motion": "S 90%"}, {"frequency_cm-1": 220, "symmetry": "B2", "area_percent_of_strongest": 5, "kinetic_energy_and_motion": "S 88%"}, {"frequency_cm-1": 227, "symmetry": "A1", "area_percent_of_strongest": 15, "kinetic_energy_and_motion": "S 67%, Y 30%"}, {"frequency_cm-1": 227, "symmetry": "B2", "area_percent_of_strongest": 9, "kinetic_energy_and_motion": "S 85%"}, {"frequency_cm-1": 232, "symmetry": "B1", "area_percent_of_strongest": 3, "kinetic_energy_and_motion": "S 88%"}, {"frequency_cm-1": 233, "symmetry": "A2", "area_percent_of_strongest": "<1", "kinetic_energy_and_motion": "S 87%"}, {"frequency_cm-1": 245, "symmetry": "B1", "area_percent_of_strongest": 36, "kinetic_energy_and_motion": "S 83%, Ga 16%; stretches Ga–S"}, {"frequency_cm-1": 245, "symmetry": "A2", "area_percent_of_strongest": 4, "kinetic_energy_and_motion": "S 83%, Ga 16%; stretches Ga–S"}, {"frequency_cm-1": 258, "symmetry": "A1", "area_percent_of_strongest": 42, "kinetic_energy_and_motion": "S 95%"}, {"frequency_cm-1": 258, "symmetry": "B2", "area_percent_of_strongest": 15, "kinetic_energy_and_motion": "S 79%"}, {"frequency_cm-1": 261, "symmetry": "A1", "area_percent_of_strongest": 11, "kinetic_energy_and_motion": "S 78%, Y 22%"}, {"frequency_cm-1": 284, "symmetry": "B2", "area_percent_of_strongest": 8, "kinetic_energy_and_motion": "S 82%"}, {"frequency_cm-1": 285, "symmetry": "A1", "area_percent_of_strongest": 25, "kinetic_energy_and_motion": "S 79%, Ga 17%"}, {"frequency_cm-1": 288, "symmetry": "B2", "area_percent_of_strongest": 17, "kinetic_energy_and_motion": "S 93%"}, {"frequency_cm-1": 292, "symmetry": "A1", "area_percent_of_strongest": 73, "kinetic_energy_and_motion": "S 93%"}, {"frequency_cm-1": 295, "symmetry": "B2", "area_percent_of_strongest": 1, "kinetic_energy_and_motion": "S 89%"}, {"frequency_cm-1": 311, "symmetry": "A1", "area_percent_of_strongest": 32, "kinetic_energy_and_motion": "S 77%, Ga 21%; stretches Ga–S"}, {"frequency_cm-1": 319, "symmetry": "B2", "area_percent_of_strongest": 10, "kinetic_energy_and_motion": "S 72%, Ga 15%; stretches Ga–S"}, {"frequency_cm-1": 379, "symmetry": "A1", "area_percent_of_strongest": 100, "kinetic_energy_and_motion": "S 69%, Ga 31%; stretches Ga–S"}, {"frequency_cm-1": 392, "symmetry": "B2", "area_percent_of_strongest": 14, "kinetic_energy_and_motion": "S 67%, Ga 32%; stretches Ga–S"}], "optical_modes_by_where_symmetry_allows_them": {"Raman": "9A2", "Raman and infrared": "17A1 + 8B1 + 17B2"}, "mean_electronic_permittivity": 5.12}, "structure": {"cell": {"a": 4.029, "b": 18.018, "c": 12.892}, "sites": [["Ba", "4a", 0, 0.1187, 0], ["Ba", "4a", 0, 0.1297, 0.3578], ["Y", "4a", 0, 0.2034, 0.6577], ["Ga", "4a", 0, 0.4435, 0.2584], ["S", "4a", 0, 0.0424, 0.6608], ["S", "4a", 0, 0.2967, 0.0191], ["S", "4a", 0, 0.3185, 0.3067], ["S", "4a", 0, 0.3482, 0.6766], ["S", "4a", 0, 0.4978, 0.9095]], "relaxed_in": "r²SCAN+rVV10", "starting_structure": "a calculated one from the Alexandria database"}, "ground_state": {"method": "r²SCAN+rVV10", "program": "dft", "energy_above_hull_meV_per_atom": 21, "magnetic_order": "none"}, "notes_on_the_results": {"notes": ["Its lines under 50 cm⁻¹ aren't counted among the strongest, in the shares or in the efficiencies. They lie close to the laser's own line, and their areas go nearly as the inverse square of an unsure frequency. As calculated, and in percent of the strongest line above 50 cm⁻¹, the area is 26 at 42 cm⁻¹.", "The line at 292 cm⁻¹ is 73% as strong as the strongest, so the calculation's error could make them change places.", "In the vibration at 379 cm⁻¹, with the largest move of an atom taken as 0.1 Å, the first-order changes of length include −0.02 to +0.15 Å for Ga–S (2.22 to 2.39 Å long, and changing most at 2.22) and −0.02 to +0.01 Å for Ba–S (3.10 to 3.57 Å long, and changing most at 3.13).", "For the three strongest lines above 50 cm⁻¹, the sites with at least 15% of the kinetic energy are: S5 (67%) and Ga (31%) in the A1 line at 379 cm⁻¹; S4 (36%) and S2 (29%) in the A1 line at 292 cm⁻¹; Ba1 (36%) and Ga (28%) in the A1 line at 80 cm⁻¹. An element's sites are numbered in the structure's order.", "With a least direct gap of only 2.01 eV in r²SCAN+rVV10, the Raman strengths are rough, and in our test a gap of 1.2 eV gave ZnO the wrong strongest line. They grow fast as a gap narrows, so any error in the gap shows in them, and a laser of 2.33 eV that is near the real gap, or above it, gives other strengths, by resonance.", "The remaining notes are on the crystal's structure and ground state.", "The crystal lies 21 meV per atom above another structure of this formula, one built by analogy with a form of Ba₂YGaSe₅, in space group P-1."]}, "run_times": {"this_property": ["r²SCAN+rVV10 finite-difference Γ-point phonons with their ground state (18 atoms, 40 k-points): 2.1 min on 16 vCPUs (AMD EPYC).", "r²SCAN DFPT permittivity and Born charges with their ground state (18 atoms, 40 k-points, further k-points of its own for the field's response): 50 s on 16 vCPUs (Intel Xeon).", "r²SCAN DFPT Raman tensors and χ⁽²⁾ with their ground state (18 atoms, 20 k-points, 160-point k-mesh for the density and further k-points of its own for the field's response): 6.0 min on 16 vCPUs (Intel Xeon).", "Together these used 2.4 vCPU-hours."]}}